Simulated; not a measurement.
{"material": "amorphous SiO₂/largely crystalline HfO₂ with an oxide layer of 50% La and 50% Li", "family": "dipole layers between amorphous silica and largely crystalline hafnia", "design": {"dopant": "La", "codopant": "Li", "share": 50}, "added_cations_1e14_per_cm2": {"La": 3.63, "Li": 3.63}, "method": "Learned potentials made this structure. NEP89 quenched the two films, and PET-MAD relaxed them, and then, with every mass set to 25 u, melted the middle of the stack at 5000 K, held it at 3200 K for 4.5 ps, cooled it to 1400 K in 9 ps and then to 100 K, and relaxed it. r²SCAN at 500 eV (PAW, Γ point, dipole correction) then relaxed it for up to 12 steps, towards 0.12 eV/Å. Atoms tagged 0 stayed where the potentials put them, and those tagged 2 moved as one body. The undoped stacks' and crystalline oxides' values were calculated beforehand in the DFT code, with the same PAW files. A threshold shift is the vacuum step of a blank, which is the same stack with a layer of HfO₂, less this stack's.", "check_against_measurements": "This method missed its check: for six elements, differences between mean shifts were 0.32 V off, where 0.25 was allowed and predicting no change gives 0.44. That supports a large change's direction, and not its size. The other quantities are unchecked. No measured shift was compared for Li.", "limits": "There is no silicon channel, gate metal or fixed charge, and the layer was put at the interface by hand. The potentials have no explicit long-range electrostatics. PET-MAD's energies favour large dipoles more than r²SCAN's do, so it probably exaggerates differences between layers. The slab's free faces can set its gap. The melt's height is fixed by an assumed volume for each oxide, which the added thickness mostly repeats.", "note": "This is one small glass. Its step scatters from glass to glass by 0.6 to 1.2 V, depending on the layer, so only the mean of many is a prediction. A state's shares are as the DFT code divides it among the atoms, and another division would give other shares.", "zero_of_the_shifts": "The blank only adds HfO₂ to HfO₂, which should shift nothing, yet its vacuum step lies 0.26 ± 0.05 V from that of the stack with no layer, for an unknown cause. So the zero of these shifts is unsure by about that much, and those from the blank were mostly more negative than the measured ones.", "threshold_shift_of_all_cells_V": {"mean": -0.989, "standard_error": 0.079, "cells": 128, "mean_from_the_stack_with_no_layer": -0.724}, "r2SCAN": {"vacuum_step_hafnia_less_silica_eV": -1.153, "slab_gap_eV": 4.43, "highest_filled_state_shares": {"O": 0.95, "Si": 0.0, "Hf": 0.04, "Li": 0.0, "La": 0.01}, "lowest_empty_state_shares": {"O": 0.47, "Si": 0.01, "Hf": 0.39, "Li": 0.04, "La": 0.08}, "threshold_shift_V": 0.419, "largest_force_left_eV_per_angstrom": 0.588, "dopants": {"La": {"effective_coordination_number": 5.94, "oxygen_bond_angstrom": 2.427, "share_of_its_oxygens_on_Si": 0.53, "share_of_its_oxygens_on_Hf": 0.47}, "Li": {"effective_coordination_number": 2.72, "oxygen_bond_angstrom": 1.94, "share_of_its_oxygens_on_Si": 0.67, "share_of_its_oxygens_on_Hf": 0.44}}, "Si_O_Si_bridges": 40, "oxygens_on_one_Si": 16, "O_O_bonds": 0}, "structure_from_the_learned_potentials": {"cell_angstrom": [10.5, 10.5, 28.0], "elements": "O O Si O O O O O O O Si O O O Si Si O O Si Si O O Si Si O O Si O Si Si O Si Si Si Si Si O Si Si O Si O Si O O O O O Si O O O O O O Si O O O O O O O Si O O Si O O O O O O Hf Hf Hf O O O Hf O O O O O Hf O O O Hf Hf Hf O O O Hf O O O O O Hf O O O O O O O Hf O O O O Hf O Hf O O Hf Hf O O O Hf O O O O O Hf O Hf Hf Hf Hf O Hf O O O Hf O Hf O Li Li O Li O O Li O La La La La O O O", "tags": "1010001011010010111101101000001110001111111110101111000010000010000101112211222121112211111212222121121221212212111112122111222222211112111222211111111111111111", "positions_angstrom": [[8.431, 8.694, 9.886], [10.096, 2.97, 5.939], [1.097, 9.81, 11.078], [10.276, 7.886, 8.062], [8.275, 9.634, 7.419], [0.673, 5.413, 7.18], [8.153, 4.734, 10.309], [6.567, 9.819, 5.274], [1.251, 6.312, 9.642], [1.967, 7.746, 15.788], [7.968, 6.648, 6.288], [7.038, 4.967, 14.575], [10.433, 0.871, 7.483], [6.603, 4.826, 8.28], [7.006, 6.289, 15.484], [10.237, 1.318, 5.929], [3.656, 2.054, 10.926], [7.961, 9.797, 12.064], [6.296, 9.933, 12.106], [2.378, 5.593, 10.588], [8.426, 7.992, 5.432], [0.667, 0.747, 11.705], [5.204, 2.304, 11.494], [3.906, 7.888, 7.838], [3.562, 6.608, 11.03], [9.047, 0.356, 5.304], [1.273, 0.52, 8.314], [5.052, 3.951, 6.458], [8.095, 9.594, 5.806], [8.754, 8.41, 8.37], [5.84, 3.587, 10.694], [4.875, 7.466, 10.58], [3.118, 2.696, 9.525], [2.573, 0.771, 5.774], [4.541, 2.48, 6.909], [5.128, 10.182, 5.939], [2.528, 9.553, 11.718], [0.548, 4.243, 12.651], [8.806, 8.503, 11.443], [8.564, 7.151, 12.175], [6.591, 4.855, 9.913], [5.574, 8.597, 11.524], [1.945, 9.329, 15.428], [2.872, 4.277, 9.759], [1.767, 5.151, 12.024], [2.347, 10.496, 7.21], [5.946, 10.077, 13.659], [4.578, 6.407, 7.689], [9.204, 3.515, 9.967], [10.299, 3.726, 11.241], [5.986, 6.289, 10.367], [8.613, 2.094, 10.371], [7.896, 7.128, 7.857], [5.435, 1.147, 6.621], [3.135, 2.264, 6.113], [9.962, 4.317, 6.901], [5.986, 0.857, 11.34], [4.354, 2.448, 8.516], [2.32, 7.533, 7.599], [6.473, 6.124, 5.931], [8.878, 5.3, 6.178], [1.109, 0.936, 5.094], [4.343, 8.344, 9.319], [0.96, 6.769, 8.074], [9.624, 3.639, 8.348], [4.681, 8.892, 6.824], [5.628, 5.337, 7.081], [1.814, 1.903, 9.014], [3.78, 10.468, 5.015], [10.442, 8.734, 11.559], [0.913, 2.909, 13.52], [1.045, 9.911, 9.449], [5.751, 5.853, 20.974], [7.006, 2.351, 22.556], [8.592, 4.159, 17.74], [6.102, 2.356, 18.866], [8.474, 5.855, 21.161], [5.752, 2.352, 20.974], [5.714, 0.602, 22.931], [3.192, 7.342, 17.432], [5.712, 7.608, 22.93], [2.191, 2.433, 17.125], [1.936, 9.992, 16.957], [1.993, 5.606, 17.309], [0.459, 4.104, 22.922], [9.59, 7.603, 21.449], [9.774, 5.843, 17.327], [9.862, 9.181, 17.286], [10.014, 2.696, 17.17], [3.52, 0.788, 17.508], [5.387, 9.311, 15.404], [7.008, 9.35, 22.556], [7.331, 2.672, 17.159], [3.226, 2.354, 21.17], [5.754, 9.348, 20.972], [9.588, 4.103, 21.448], [0.46, 0.603, 22.923], [7.12, 7.623, 18.958], [8.476, 9.352, 21.162], [4.614, 0.615, 19.216], [1.96, 0.67, 19.056], [4.338, 7.606, 21.46], [8.418, 7.135, 15.473], [8.155, 7.602, 22.979], [2.9, 4.104, 22.982], [9.839, 7.552, 19.295], [5.712, 4.106, 22.931], [1.837, 4.031, 19.262], [8.153, 4.103, 22.974], [1.751, 9.352, 22.556], [9.836, 4.127, 19.328], [0.458, 7.603, 22.923], [4.572, 7.518, 19.296], [7.049, 9.181, 16.897], [5.89, 5.89, 18.881], [0.96, 10.211, 14.516], [0.736, 2.306, 18.838], [0.502, 5.847, 20.966], [7.079, 0.569, 18.782], [1.752, 5.851, 22.554], [7.007, 5.853, 22.555], [7.148, 4.174, 19.169], [5.086, 0.712, 16.076], [4.392, 9.109, 17.34], [9.589, 0.604, 21.45], [3.224, 9.356, 21.17], [2.9, 0.604, 22.985], [3.224, 5.855, 21.168], [0.499, 2.351, 20.968], [8.155, 0.602, 22.977], [4.34, 0.604, 21.461], [9.917, 0.65, 19.214], [8.592, 7.65, 17.518], [0.706, 9.511, 18.804], [5.95, 9.336, 18.768], [4.34, 4.106, 21.459], [1.826, 7.703, 18.824], [3.264, 4.101, 17.877], [4.606, 4.182, 19.406], [0.501, 9.349, 20.968], [8.472, 2.352, 21.162], [1.753, 2.353, 22.554], [2.898, 7.604, 22.983], [0.664, 5.874, 18.866], [4.914, 2.509, 13.057], [10.434, 6.866, 12.454], [0.805, 2.764, 15.658], [8.11, 1.6, 14.623], [10.177, 6.214, 15.268], [7.152, 5.754, 17.113], [4.488, 5.742, 17.364], [8.299, 5.652, 13.155], [3.43, 9.599, 14.753], [8.586, 0.652, 16.811], [9.221, 1.535, 12.508], [2.609, 0.858, 13.117], [6.147, 2.68, 15.028], [5.749, 7.295, 15.29], [4.676, 2.655, 17.439], [10.175, 5.263, 13.537]]}, "structure_after_r2SCAN": {"cell_angstrom": [10.5, 10.5, 28.0], "elements": "O O Si O O O O O O O Si O O O Si Si O O Si Si O O Si Si O O Si O Si Si O Si Si Si Si Si O Si Si O Si O Si O O O O O Si O O O O O O Si O O O O O O O Si O O Si O O O O O O Hf Hf Hf O O O Hf O O O O O Hf O O O Hf Hf Hf O O O Hf O O O O O Hf O O O O O O O Hf O O O O Hf O Hf O O Hf Hf O O O Hf O O O O O Hf O Hf Hf Hf Hf O Hf O O O Hf O Hf O Li Li O Li O O Li O La La La La O O O", "tags": "1010001011010010111101101000001110001111111110101111000010000010000101112211222121112211111212222121121221212212111112122111222222211112111222211111111111111111", "positions_angstrom": [[8.431, 8.813, 9.861], [10.096, 2.97, 5.939], [1.115, 10.056, 11.102], [10.276, 7.886, 8.062], [8.275, 9.634, 7.419], [0.673, 5.413, 7.18], [8.166, 4.83, 10.304], [6.567, 9.819, 5.274], [1.222, 6.365, 9.659], [2.5, 8.408, 15.442], [7.968, 6.648, 6.288], [6.957, 5.348, 14.393], [10.433, 0.871, 7.483], [6.603, 4.826, 8.28], [6.946, 6.685, 15.289], [10.237, 1.318, 5.929], [3.628, 2.197, 10.865], [7.768, 9.896, 12.087], [6.112, 10.069, 12.031], [2.375, 5.628, 10.554], [8.426, 7.992, 5.432], [0.797, 1.093, 11.492], [5.188, 2.432, 11.391], [3.906, 7.888, 7.838], [3.574, 6.626, 10.979], [9.047, 0.356, 5.304], [1.273, 0.52, 8.314], [5.052, 3.951, 6.458], [8.095, 9.594, 5.806], [8.754, 8.41, 8.37], [5.831, 3.711, 10.638], [4.861, 7.518, 10.555], [3.073, 2.765, 9.446], [2.573, 0.771, 5.774], [4.541, 2.48, 6.909], [5.128, 10.182, 5.939], [2.489, 9.75, 11.828], [0.514, 4.384, 12.567], [8.735, 8.708, 11.438], [8.622, 7.317, 12.106], [6.613, 4.954, 9.893], [5.506, 8.674, 11.487], [1.961, 9.94, 15.348], [2.832, 4.349, 9.645], [1.84, 5.177, 12.012], [2.347, 10.496, 7.21], [5.55, 10.313, 13.5], [4.578, 6.407, 7.689], [9.209, 3.593, 9.968], [10.36, 3.912, 11.122], [6.024, 6.397, 10.332], [8.595, 2.209, 10.453], [7.896, 7.128, 7.857], [5.435, 1.147, 6.621], [3.135, 2.264, 6.113], [9.962, 4.317, 6.901], [5.894, 0.964, 11.196], [4.354, 2.448, 8.516], [2.32, 7.533, 7.599], [6.473, 6.124, 5.931], [8.878, 5.3, 6.178], [1.109, 0.936, 5.094], [4.324, 8.392, 9.299], [0.96, 6.769, 8.074], [9.624, 3.639, 8.348], [4.681, 8.892, 6.824], [5.628, 5.337, 7.081], [1.794, 1.948, 8.935], [3.78, 10.468, 5.015], [10.295, 9.212, 11.664], [0.857, 3.072, 13.473], [1.086, 9.931, 9.472], [5.686, 6.241, 20.761], [6.941, 2.739, 22.343], [8.525, 4.536, 17.587], [5.973, 2.709, 18.624], [8.409, 6.243, 20.948], [5.687, 2.74, 20.761], [5.649, 0.99, 22.718], [3.23, 7.72, 17.247], [5.647, 7.996, 22.717], [2.032, 2.807, 16.918], [1.612, 10.387, 16.884], [1.959, 6.051, 17.052], [0.394, 4.492, 22.709], [9.525, 7.991, 21.236], [9.732, 6.195, 17.126], [9.716, 9.543, 17.104], [9.88, 3.055, 17.0], [3.332, 1.141, 17.344], [5.381, 9.747, 15.416], [6.943, 9.738, 22.343], [7.224, 3.107, 17.009], [3.161, 2.742, 20.957], [5.689, 9.736, 20.759], [9.524, 4.491, 21.235], [0.395, 0.991, 22.71], [7.062, 7.951, 18.854], [8.411, 9.74, 20.949], [4.565, 1.014, 19.013], [1.94, 1.085, 18.871], [4.273, 7.994, 21.247], [8.373, 7.491, 15.279], [8.091, 7.989, 22.766], [2.836, 4.491, 22.769], [9.797, 7.943, 19.091], [5.648, 4.494, 22.718], [1.772, 4.449, 19.002], [8.088, 4.491, 22.761], [1.686, 9.74, 22.343], [9.784, 4.51, 19.139], [0.394, 7.991, 22.71], [4.496, 7.882, 19.069], [7.004, 9.392, 16.813], [5.851, 6.248, 18.684], [0.95, 10.568, 14.296], [0.65, 2.693, 18.623], [0.437, 6.235, 20.753], [7.042, 0.949, 18.706], [1.687, 6.239, 22.341], [6.942, 6.241, 22.342], [7.074, 4.554, 19.006], [5.845, 1.012, 16.136], [4.31, 9.587, 17.228], [9.524, 0.992, 21.237], [3.159, 9.744, 20.957], [2.835, 0.992, 22.772], [3.16, 6.243, 20.955], [0.434, 2.739, 20.755], [8.09, 0.99, 22.764], [4.275, 0.992, 21.248], [9.865, 1.039, 19.015], [8.503, 7.992, 17.357], [0.555, 9.856, 18.607], [5.917, 9.749, 18.635], [4.275, 4.494, 21.246], [1.764, 8.102, 18.551], [3.183, 4.474, 17.608], [4.524, 4.479, 19.147], [0.436, 9.736, 20.755], [8.407, 2.74, 20.949], [1.688, 2.741, 22.341], [2.833, 7.991, 22.77], [0.637, 6.271, 18.634], [4.886, 2.69, 12.94], [10.418, 7.092, 12.489], [0.639, 3.028, 15.505], [8.113, 1.973, 14.432], [9.894, 6.336, 15.096], [7.103, 6.137, 16.92], [4.464, 6.086, 17.152], [8.218, 5.751, 12.893], [3.368, 10.901, 15.212], [8.379, 1.001, 16.666], [9.28, 1.462, 12.502], [2.62, 1.302, 12.995], [6.14, 3.043, 14.872], [5.703, 7.718, 15.16], [4.512, 2.929, 17.106], [10.137, 5.433, 13.414]]}, "run_times": ["melt and quench of 2 cells with the learned potential PET-MAD, 64 runs (160 atoms): 3,018 to 5,734 s each on 4 vCPUs (AMD EPYC, Intel Xeon).", "r²SCAN relaxation, 128 runs (160 atoms): 147 to 932 s each on 16 vCPUs (AMD EPYC, Intel Xeon).", "HSE06 single point, 4 runs (160 atoms): 391 to 880 s each on 16 vCPUs (AMD EPYC, Intel Xeon)."]}